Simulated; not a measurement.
{"film": "amorphous silicon oxycarbide with 9% C and no H", "gas": "Kr", "method": "Plane-wave PAW DFT in VASP 6.6.1, at Γ, in fixed periodic cells with one neutral molecule or atom of the gas. The learned potential PET-MAD-S 1.6, with D3, proposed the sites and paths, and chose the optimiser's steps. Any structure here was then relaxed on r²SCAN+rVV10's own forces, with a cutoff of 400 eV and VASP's standard PAW datasets for most non-metals. Those settings also gave the vibrations, and leave multiple bonds such as N₂'s about 1% too long. Energies are single points at those structures, with more accurate datasets and a cutoff of 600 eV, in r²SCAN+rVV10, rev-vdW-DF2, PBE0-D3(BJ) and r²SCAN. The last lacks long-range dispersion, and any of them may prefer another site or path than the first's. Spin is assumed to be absent. Energies have no zero-point or thermal term, unless they say so.", "cells": "The film is modelled by 5 periodic cells, with no surface, which were chosen from 12 for a low energy and a wide gap. Each was built from chosen groups, with no dangling bond, by Wooten, Winer and Weaire's bond switching on our own rough springs, at a chosen 2.3 g/cm³, so its chemistry is assumed, and a deposited film has more defects. The learned potential PET-MAD-S 1.6 then relaxed each, with or without a brief anneal, and kept whichever of 50 or more local disturbances lowered it, and r²SCAN+rVV10 relaxed it to zero stress. This case tried 5 of them, with their atoms relaxed again in VASP.", "check_against_measurements": "This case has no verdict of its own. r²SCAN+rVV10's medians, with zero-point energy, were compared with measurements by marks that were set beforehand. Plain, melt-quenched amorphous SiO₂ passes, against silica glass. For He, Ne, H₂, O₂, Ar and N₂ the barriers to diffusion are off by 0.11 eV (14%) on average, and the permeabilities, at 200 to 1,000 °C, by a factor of 5. With Kr too, the permeabilities' activation energies are off by 0.16 eV (19%). Ar's barriers are too high, and O₂'s and N₂'s too low. SiO₂ of ordinary density that was built by bond switching is too open: its permeabilities are about 30 times too high, and their activation energies just miss their mark of 25%. A looser set of four barriers to diffusion, whose real films may differ from these cells, is off by 44%, and misses its mark of 35%. He's in amorphous ZrSiO₄ is within 1%, and water's is too low by under 10% in SiO₂ and by about a quarter in porous SiCOH, but H₂'s in hydrogenated carbon is six times too high. Against membranes that probably have pores or defects, with no mark, the activation energies of He and H₂ in SiC:H are six to eight times too high, and in the most methylated SiCOH, He's is about 20% too high and CO₂'s a third of the measured one. So a deposited film may pass a gas far more easily than these cells do.", "known_errors": "These are of the barrier to permeation in r²SCAN+rVV10, with percentages of the values' mean size. A case's cells scatter by 0.42 eV (37%) on average, as a standard deviation, so a median of five is itself rough. In cells of 22 films, nearly all of light elements, eight k-points or single points in a second code (our DFT code) each moved it by under 0.01 eV (under 1%) on average. Relaxing at the final settings moved it by 0.02 eV (1%), mostly through one cell that fell by a fifth. In the learned potential, eight copies of the cell with one molecule lowered it by 0.04 eV (3%) on average, and by up to 0.12 eV, in the 20 that converged. A harder search from another seed gave the same value, to 0.03 eV, in 24 of 28 cells, a lower one in two, a higher one in one, and no path in one. ", "film_alone": {"atoms_in_a_cell": {"Si": 42, "C": 10, "O": 64}, "density_g_per_cm3": 2.39, "median_gap_at_Γ_eV": {"r²SCAN+rVV10": 5.06, "rev-vdW-DF2": 4.44, "PBE0-D3(BJ)": 6.71, "r²SCAN": 5.12}}, "definitions": "A cell's path is the lowest that was found on which the gas can go on without end, in any one direction, through the periodic film. A window is a narrow place between two voids, and a top is a maximum of the energy along a path. The barrier to permeation is the highest top's energy minus the free gas's, and is negative where the whole path lies below that. The barrier to diffusion is that top's energy minus the cell's lowest site's, for a gas that has come to equilibrium among the sites. The gas has to stay whole, with no new covalent bond, though it may bind to a metal's ion, and H₂O, NH₃, HF and H₂ to any cation. Nothing here includes pinholes, cracks, grain boundaries, pores wider than a cell or transport after a reaction, any of which can carry far more in a real film. The potential searched the windows, dropping any hop in which the gas reacts, and it alone shows that a path joins up. DFT converged those of its tops that could be the highest, and their rivals, and then relaxed to both sides of the highest. A ring is a loop of the film's bonds at that top. The gas is followed in straight lines from the top to the minima on both sides, and may cross the smallest ring well before or after the top, which counts only if that ring is still whole. A larger ring is also named if one was found around the gas at the top. A top's lowest vibration is taken for the one along the path, and is left out. The gas's vibrations are harmonic, with the film held. One whose force constant is negative or under 0.05 eV/Å² is listed as soft, and is raised to that wherever it's used. The film's strain energy is that of its atoms as they stand, with the gas taken away, minus the relaxed film's. Two of the film's atoms count as bonded up to 0.33 Å beyond their covalent radii's sum, but not a metal to a metal, Si or Ge, nor two cations that only share an edge. A bond is listed as broken or made only if their distance also changes by more than 0.5 Å.", "cells_with_a_value": 5, "median_barrier_to_permeation_eV": {"r²SCAN+rVV10": 1.36, "rev-vdW-DF2": 1.5, "PBE0-D3(BJ)": 1.3, "r²SCAN": 1.63}, "methods_with_dispersion_agree_on_that": {"on_the_sign": true, "spread_eV": 0.2, "as_a_percent_of_r²SCAN+rVV10's": 15}, "median_barrier_to_diffusion_eV": {"r²SCAN+rVV10": 1.7, "rev-vdW-DF2": 1.84, "PBE0-D3(BJ)": 1.65, "r²SCAN": 1.73}, "r²SCAN+rVV10's_medians_with_the_gas's_zero-point_energy_eV": {"permeation": 1.38, "diffusion": 1.72}, "rough_permeability": {"about": "By transition-state theory at each cell's highest top alone: (kT/h) × (q_top/q_gas) × exp(−E/kT) × L²/(3V) ÷ RT. E is the barrier to permeation with no zero-point energy, L the path's repeat and V the cell's volume. q_top is the partition function of the gas's vibrations there, less the lowest, and q_gas the free ideal gas's in a unit volume, both from the bottoms of their wells. Every method takes r²SCAN+rVV10's vibrations. For a dilute gas, the flux through a film is this times the difference in pressure, divided by the thickness. It leaves out other paths and tops, tunnelling, the film's own motion and any change in the film on heating. It's therefore uncertain by a power of ten at best, and by many where the barrier is high, the film is cold or the cells differ. At 25 °C the median cell's lowest site would be half full at about 1e4 Pa, above which the gas isn't dilute and this may not hold.", "median_log10_of_mol_per_m_s_Pa": {"25 °C": {"r²SCAN+rVV10": -37.7, "rev-vdW-DF2": -40.0, "PBE0-D3(BJ)": -36.6, "r²SCAN": -42.2}, "200 °C": {"r²SCAN+rVV10": -29.0, "rev-vdW-DF2": -30.5, "PBE0-D3(BJ)": -28.4, "r²SCAN": -31.9}, "400 °C": {"r²SCAN+rVV10": -24.6, "rev-vdW-DF2": -25.7, "PBE0-D3(BJ)": -24.2, "r²SCAN": -26.7}, "900 °C": {"r²SCAN+rVV10": -20.2, "rev-vdW-DF2": -20.8, "PBE0-D3(BJ)": -19.9, "r²SCAN": -21.3}}, "r²SCAN+rVV10's_in_each_cell": {"25 °C": [-84.8, -15.5, -29.2, -41.7, -37.7], "200 °C": [-58.9, -15.0, -23.7, -31.7, -29.0], "400 °C": [-45.8, -14.6, -20.9, -26.5, -24.6], "900 °C": [-32.5, -14.3, -18.0, -21.3, -20.2]}}, "by_cell": {"cell 1": {"search": "The potential tried 71 windows and relaxed 4 hops among 8 sites, in 6,356 force calls. The path repeats after 11.7 Å. DFT was run at 1 of its 2 tops, and at 0 of rival paths.", "highest_top": {"energy_above_the_free_gas_eV": {"r²SCAN+rVV10": 4.13, "rev-vdW-DF2": 4.11, "PBE0-D3(BJ)": 4.07, "r²SCAN": 4.46}, "r²SCAN+rVV10": {"it_is": "a converged saddle", "zero-point_energy_above_the_free_gas's_eV": 0.03, "gas's_wavenumbers_per_cm": [200, 230], "nearest_contacts_Å": "Kr···O 2.51, Kr···O 2.51, Kr···O 2.59, Kr···Si 2.73, Kr···O 2.76, Kr···O 2.76", "gas's_Bader_charge": 0.02, "from_its_centre_to_the_untouched_film's_nearest_atom_Å": 1.8, "film's_largest_move_Å": "O 0.80", "film's_strain_energy_eV": 1.76, "film's_bonds_changed": "none", "film's_atoms_within_4_Å_of_that_centre": "O 1.12 0.99 -2.02; O -2.22 -0.72 -0.93; O 1.28 -1.20 1.91; Si -0.31 -1.26 2.41; O -1.66 2.05 0.82; O 2.72 0.44 0.15; C -2.22 -0.72 1.83; Si 2.38 1.40 -1.11; Si 2.70 -0.62 1.36; Si -0.06 1.91 -2.60; Si -2.93 -1.48 0.31; O -1.32 0.90 -2.88; O -0.28 -3.20 -0.79; Si -2.61 1.10 1.74; Si -2.65 0.37 -2.06; Si -2.01 2.94 -0.49; O -0.18 -0.14 3.63; O 2.23 2.88 -0.56; C -0.49 3.36 -1.43; Si 0.18 -3.79 0.65; C -0.49 -3.17 2.32"}}, "barrier_to_diffusion_eV": {"r²SCAN+rVV10": 4.48, "rev-vdW-DF2": 4.46, "PBE0-D3(BJ)": 4.43, "r²SCAN": 4.56}, "the_step_across_that_top_in_r²SCAN+rVV10": {"gas's_move_Å": 8.2, "film's_largest_move_Å": 0.1, "smallest_ring_found_that_the_gas_passes_through": "Si₆CO₅", "top_above_the_minima_on_its_two_sides,_at_the_relaxations'_settings_eV": [4.38, 4.37]}}, "cell 2": {"search": "The potential tried 62 windows and relaxed 6 hops among 17 sites, in 4,858 force calls. The path repeats after 11.6 Å. DFT was run at 1 of its 4 tops, and at 0 of rival paths.", "highest_top": {"energy_above_the_free_gas_eV": {"r²SCAN+rVV10": 0.07, "rev-vdW-DF2": 0.16, "PBE0-D3(BJ)": 0.05, "r²SCAN": 0.3}, "r²SCAN+rVV10": {"it_is": "a converged saddle", "zero-point_energy_above_the_free_gas's_eV": 0.01, "gas's_wavenumbers_per_cm": [60, 110], "nearest_contacts_Å": "Kr···O 2.90, Kr···O 3.02, Kr···O 3.10, Kr···O 3.15, Kr···O 3.32, Kr···Si 3.55", "gas's_Bader_charge": 0.02, "from_its_centre_to_the_untouched_film's_nearest_atom_Å": 2.78, "film's_largest_move_Å": "O 0.14", "film's_strain_energy_eV": 0.05, "film's_bonds_changed": "none", "film's_atoms_within_4_Å_of_that_centre": "O 0.28 0.77 2.78; O -0.32 -1.20 -2.75; O -2.10 -2.10 -0.89; O 0.92 1.96 -2.29; O 3.03 0.62 -1.19; Si 1.89 0.67 2.93; Si -1.73 -1.91 -2.48; O 2.80 1.42 1.81; Si 2.48 2.01 -1.81; Si -1.10 1.12 3.57; O 2.35 -0.89 3.00"}}, "barrier_to_diffusion_eV": {"r²SCAN+rVV10": 0.39, "rev-vdW-DF2": 0.48, "PBE0-D3(BJ)": 0.38, "r²SCAN": 0.39}, "the_step_across_that_top_in_r²SCAN+rVV10": {"gas's_move_Å": 6.2, "film's_largest_move_Å": 0.0, "smallest_ring_found_that_the_gas_passes_through": "Si₁₂CO₁₁", "top_above_the_minima_on_its_two_sides,_at_the_relaxations'_settings_eV": [0.4, 0.36]}}, "cell 3": {"search": "The potential tried 71 windows and relaxed 6 hops among 20 sites, in 6,359 force calls. The path repeats after 11.5 Å. DFT was run at 1 of its 4 tops, and at 0 of rival paths.", "highest_top": {"energy_above_the_free_gas_eV": {"r²SCAN+rVV10": 0.86, "rev-vdW-DF2": 1.03, "PBE0-D3(BJ)": 0.82, "r²SCAN": 1.14}, "r²SCAN+rVV10": {"it_is": "a converged saddle", "zero-point_energy_above_the_free_gas's_eV": 0.02, "gas's_wavenumbers_per_cm": [120, 160], "nearest_contacts_Å": "Kr···O 2.66, Kr···O 2.78, Kr···O 2.81, Kr···O 3.14, Kr···O 3.19, Kr···O 3.34", "gas's_Bader_charge": 0.02, "from_its_centre_to_the_untouched_film's_nearest_atom_Å": 2.46, "film's_largest_move_Å": "O 0.35", "film's_strain_energy_eV": 0.37, "film's_bonds_changed": "none", "film's_atoms_within_4_Å_of_that_centre": "O -0.91 1.08 -2.25; O 0.57 1.13 2.47; O 1.12 -2.47 0.74; O 0.12 -2.72 -1.56; O -2.13 1.42 1.90; O 2.49 -0.70 2.11; Si 0.07 -3.34 -0.06; Si -0.86 1.73 2.87; Si 1.75 -2.14 2.14; O -2.94 1.96 -0.52; Si -2.27 1.95 -2.02; O 1.30 -0.03 -3.41; Si 1.97 0.54 3.03; Si -0.22 0.54 -3.62; O 0.47 -1.95 3.15; O -0.67 3.70 0.30; O -1.41 -3.55 0.54"}}, "barrier_to_diffusion_eV": {"r²SCAN+rVV10": 1.19, "rev-vdW-DF2": 1.36, "PBE0-D3(BJ)": 1.16, "r²SCAN": 1.23}, "the_step_across_that_top_in_r²SCAN+rVV10": {"gas's_move_Å": 5.5, "film's_largest_move_Å": 0.1, "smallest_ring_found_that_the_gas_passes_through": "Si₉O₉", "top_above_the_minima_on_its_two_sides,_at_the_relaxations'_settings_eV": [0.84, 1.11]}}, "cell 4": {"search": "The potential tried 71 windows and relaxed 6 hops among 10 sites, in 6,127 force calls. The path repeats after 11.8 Å. DFT was run at 1 of its 4 tops, and at 1 of rival paths.", "highest_top": {"energy_above_the_free_gas_eV": {"r²SCAN+rVV10": 1.59, "rev-vdW-DF2": 1.64, "PBE0-D3(BJ)": 1.61, "r²SCAN": 1.91}, "r²SCAN+rVV10": {"it_is": "a converged saddle", "zero-point_energy_above_the_free_gas's_eV": 0.02, "gas's_wavenumbers_per_cm": [130, 190], "nearest_contacts_Å": "Kr···O 2.65, Kr···O 2.68, Kr···O 2.83, Kr···O 2.94, Kr···O 2.98, Kr···O 3.01", "gas's_Bader_charge": 0.02, "from_its_centre_to_the_untouched_film's_nearest_atom_Å": 2.28, "film's_largest_move_Å": "O 0.41", "film's_strain_energy_eV": 0.62, "film's_bonds_changed": "none", "film's_atoms_within_4_Å_of_that_centre": "O 2.56 0.25 -0.63; O -1.99 0.42 1.75; O -0.69 -2.47 -1.21; O 1.18 -1.24 -2.39; O -0.59 2.91 0.29; O -2.85 0.35 -0.92; O 0.55 1.05 2.78; Si 2.52 -1.15 -1.46; Si -0.38 -1.71 -2.62; Si -3.12 0.76 0.60; Si -1.05 1.13 2.88; O -1.64 -0.68 -2.94; O 2.86 -2.21 -0.23; O 2.90 1.57 1.56; Si 3.68 0.55 0.51; O 1.82 3.21 -0.72; Si 2.13 1.36 3.00; Si 0.67 3.91 0.19; Si -3.11 -0.05 -2.47"}}, "barrier_to_diffusion_eV": {"r²SCAN+rVV10": 1.91, "rev-vdW-DF2": 1.97, "PBE0-D3(BJ)": 1.96, "r²SCAN": 2.0}, "the_step_across_that_top_in_r²SCAN+rVV10": {"gas's_move_Å": 8.4, "film's_largest_move_Å": 0.3, "smallest_ring_found_that_the_gas_passes_through": "Si₇O₇", "top_above_the_minima_on_its_two_sides,_at_the_relaxations'_settings_eV": [1.42, 1.91]}}, "cell 5": {"search": "The potential tried 71 windows and relaxed 4 hops among 11 sites, in 6,065 force calls. The path repeats after 11.7 Å. DFT was run at 1 of its 2 tops, and at 0 of rival paths.", "highest_top": {"energy_above_the_free_gas_eV": {"r²SCAN+rVV10": 1.36, "rev-vdW-DF2": 1.5, "PBE0-D3(BJ)": 1.3, "r²SCAN": 1.63}, "r²SCAN+rVV10": {"it_is": "a converged saddle", "zero-point_energy_above_the_free_gas's_eV": 0.02, "gas's_wavenumbers_per_cm": [80, 200], "nearest_contacts_Å": "Kr···O 2.62, Kr···O 2.65, Kr···O 2.82, Kr···Si 2.88, Kr···O 2.97, Kr···Si 2.98", "gas's_Bader_charge": 0.04, "from_its_centre_to_the_untouched_film's_nearest_atom_Å": 2.31, "film's_largest_move_Å": "O 0.39", "film's_strain_energy_eV": 0.55, "film's_bonds_changed": "none", "film's_atoms_within_4_Å_of_that_centre": "O -2.40 0.93 0.49; O 2.46 -0.92 -0.36; O 0.51 -1.04 -2.57; Si -1.85 0.91 2.02; O -0.40 1.43 2.58; Si 1.88 -1.48 -1.78; O 1.69 -0.04 2.71; O -2.10 -0.56 2.62; O 1.40 -2.99 -1.42; O 1.95 2.51 1.83; Si 0.60 0.72 3.64"}}, "barrier_to_diffusion_eV": {"r²SCAN+rVV10": 1.7, "rev-vdW-DF2": 1.84, "PBE0-D3(BJ)": 1.65, "r²SCAN": 1.73}, "the_step_across_that_top_in_r²SCAN+rVV10": {"gas's_move_Å": 6.1, "film's_largest_move_Å": 0.1, "smallest_ring_found_that_the_gas_passes_through": "Si₁₀CO₉", "top_above_the_minima_on_its_two_sides,_at_the_relaxations'_settings_eV": [1.71, 1.71]}}}, "run_times": ["r²SCAN+rVV10 relaxation and vibrations of the free gas, in VASP (1 atoms): 47 s on 16 vCPUs (AMD EPYC).", "single points in r²SCAN+rVV10, then rev-vdW-DF2, then r²SCAN, then PBE0-D3(BJ), in VASP, 16 runs (1 to 117 atoms): 177 to 2,223 s each on 16 vCPUs (AMD EPYC, Intel Xeon).", "r²SCAN+rVV10 relaxation of the film alone, in VASP, 9 runs (116 atoms): 166 to 512 s each on 16 vCPUs (AMD EPYC, Intel Xeon).", "the search for sites and paths with the learned potential PET-MAD-S 1.6, 5 runs (117 atoms): 999 to 1,340 s each on 16 vCPUs (AMD EPYC).", "r²SCAN+rVV10 relaxation of the gas at a site, in VASP, 17 runs (117 atoms): 171 to 924 s each on 16 vCPUs (AMD EPYC, Intel Xeon).", "r²SCAN+rVV10 search for the saddle at a top, in VASP, 6 runs (117 atoms): 397 to 568 s each on 16 vCPUs (AMD EPYC).", "r²SCAN+rVV10 relaxations from both sides of the highest top, in VASP, 5 runs (117 atoms): 1,502 to 3,218 s each on 16 vCPUs (AMD EPYC, Intel Xeon).", "single points in r²SCAN+rVV10, in VASP, 10 runs (116 atoms): 240 to 417 s each on 16 vCPUs (AMD EPYC, Intel Xeon).", "r²SCAN+rVV10 vibrations of the gas in the held film, in VASP, 10 runs (117 atoms): 374 to 668 s each on 16 vCPUs (AMD EPYC, Intel Xeon)."]}